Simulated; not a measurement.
{"formula": "BaAg2SiS4", "space_group": "I222", "property": "electric field gradients and quadrupole couplings", "method": {"name": "r²SCAN", "program": "dft", "known_error": "In our tests on 74 crystals, 83 quadrupole couplings of various elements lay typically 10% from the measured ones, and within 25% four times in five, though small ones can be far off."}, "notes": ["The gradients are for atoms at rest. Vzz is the tensor's principal value of largest size. A coupling is the size of eQVzz/h, for the isotope's tabulated quadrupole moment Q (Stone, IAEA, INDC(NDS)-0833, 2021).", "The remaining notes are on the crystal's structure and ground state.", "r²SCAN puts Cu's and Ag's filled d levels too high, so such a compound's gap is typically 0.6 to 1.1 eV too narrow, and can close."], "caution": "Some of these results are doubtful; see the notes after them.", "structure": {"cell": {"a": 6.692, "b": 6.915, "c": 8.014}, "sites": [["Ag", "4i", 0, 0, 0.2962], ["Ba", "2b", 0.5, 0, 0], ["Si", "2d", 0, 0.5, 0], ["S", "8k", 0.1831, 0.3179, 0.151]], "relaxed_in": "r²SCAN", "starting_structure": "a calculated one, made by putting other elements into a structure from the Materials Project or the Crystallography Open Database and relaxing it with the learned potential PET-OMat"}, "values": {"sites": {"Ag": {"Vzz_1e21_V_per_m2": -12.6, "asymmetry": 0.72}, "Ba": {"Vzz_1e21_V_per_m2": -3.51, "asymmetry": 0.46, "isotope": "137Ba", "quadrupole_coupling_size_MHz": 20.0, "highest_NQR_line_MHz": 10.4}, "Si": {"Vzz_1e21_V_per_m2": 0.5, "asymmetry": 0.05}, "S": {"Vzz_1e21_V_per_m2": 9.25, "asymmetry": 0.86, "Vzz_axis": "towards a neighbouring Si", "isotope": "33S", "quadrupole_coupling_size_MHz": 15.5, "highest_NQR_line_MHz": 8.66}}}, "ground_state": {"method": "r²SCAN", "program": "dft", "energy_above_hull_meV_per_atom": 0, "magnetic_order": "none"}, "notes_on_the_results": {"notes": ["By Löwdin's projections, S's p orbital along the axis of Vzz holds 1.38 electrons, and the two across it 1.71 each on average. These counts move charge from anions to cations, so they compare only between sites with like neighbours, and to about 0.03 electron. In our tests such counts followed large changes of a gradient, but not always those of about 10%.", "Where the asymmetry is near 1, Vzz's sign and axis say little."]}, "run_times": {"this_property": ["r²SCAN single point with electric field gradients (8 atoms, 6×6×6 k-mesh): 11 s on 4 vCPUs (AMD EPYC).", "r²SCAN single point (8 atoms, 6×6×6 k-mesh): 15 s on 4 vCPUs (AMD EPYC).", "Together these used 1.7 vCPU-minutes."]}}